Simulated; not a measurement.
{"formula": "Hf2TiNi2Pd2As4", "space_group": "Pm", "property": "band gap", "method": {"name": "HSE06, without phonons or spin–orbit coupling, but for the values that name the coupling", "program": "dft", "known_error": "In our tests HSE06 closed several narrow gaps, of up to 0.3 eV, and an optical one of 0.75 eV. A zero can also be false where the real crystal has a lower symmetry."}, "caution": "The crystal's structure or ground state is in some doubt; see the notes after the results.", "values": {"band_gap_eV": 0.0, "band_gap_with_spin_orbit_eV": 0.0}, "structure": {"cell": {"a": 6.4, "b": 3.809, "c": 7.356, "beta": 89.9}, "sites": [["Hf", "1a", 0, 0, 0], ["Hf", "1b", 0.0719, 0.5, 0.6226], ["Ti", "1a", 0.507, 0, 0.1419], ["Ni", "1a", 0.3957, 0, 0.7598], ["Ni", "1a", 0.9113, 0, 0.3709], ["Pd", "1b", 0.1733, 0.5, 0.2522], ["Pd", "1b", 0.6902, 0.5, 0.8816], ["As", "1a", 0.3216, 0, 0.4477], ["As", "1a", 0.774, 0, 0.6698], ["As", "1b", 0.2996, 0.5, 0.9324], ["As", "1b", 0.7657, 0.5, 0.2252]], "relaxed_in": "r²SCAN", "starting_structure": "a calculated one from the Open Quantum Materials Database"}, "ground_state": {"method": "r²SCAN", "program": "dft", "energy_above_hull_meV_per_atom": 28, "band_gap_eV": 0.0, "band_gap_with_spin_orbit_eV": 0.0, "magnetic_order": "none"}, "notes_on_the_results": {"notes": ["The valence and conduction bands overlap, by at least 0.26 eV.", "When HSE06 is made self-consistent with spin–orbit coupling, any gap is still under 0.05 eV.", "The remaining notes are on the crystal's structure and ground state.", "The ground state's bands, in r²SCAN, touch or overlap only slightly, and that functional can close a real gap."]}, "run_times": {"this_property": ["HSE06 single point with band energies (11 atoms, 105 k-points, bands at 17 k-points): 66 s on 16 vCPUs (Intel Xeon).", "HSE06+SOC single point with band energies (11 atoms, 105 k-points, bands at 4 k-points): 7.3 min on 32 vCPUs (Intel Xeon).", "Together these used 4.2 vCPU-hours."]}}